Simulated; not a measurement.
{"formula": "Sr4Ag3Bi8", "space_group": "P-4m2", "property": "orbital make-up of the electronic states", "method": {"name": "r²SCAN+rVV10, with Löwdin's projections of the states", "program": "our DFT code", "known_error": "In our tests on 61 crystals, our DFT code and VASP agreed within 0.05 eV on a centre and 1 point on a share nine times in ten, but another choice of orbitals often changes a share by 10 to 60% of itself, and typically moves a centre by 0.1 eV, or by 0.3 for an early metal's d and 0.7 for a metal's p."}, "notes": ["Our DFT code projects the states on free atoms' orbitals, made orthogonal by Löwdin's method, and our own script averages over energy, so counts and shares are approximate.", "A shell's centre is the mean energy of the middle 80% of its filled states, over all its element's atoms, and its marks are the means around their 10% and 90% points. Its count includes its share of the bonds, so a formally empty shell has one too.", "Energies are from the Fermi level, and states are counted down to −12 eV, or −17 for Bi 6s and Bi 6p. A shell may have gaps between its marks, so its centre is a mean and needn't be a level. Weight in a distant band can pull a mark far out, and the centre too.", "Densities of states are of both spins, and are converged to about 5%, except beside narrow peaks and in dips. Those at the Fermi level are averaged over about 0.1 eV, so beside a steep edge they take in its tail.", "The rest of the states lies in shells that aren't named, such as most elements' outer s, or in no orbital, as between the atoms. Most metals' empty p shells aren't projected on, so their neighbours' counts and shares take in part of that weight.", "The empty d shell of Sr is projected on for the shares, and not for the counts.", "The d shell of Sr is wide enough to take in part of the neighbours' states, so its weight at the Fermi level can be too high.", "These states are calculated without spin–orbit coupling, which would split Bi 6p."], "structure": {"cell": {"a": 4.699, "c": 20.62}, "sites": [["Sr", "2g", 0, 0.5, 0.1237], ["Sr", "2g", 0, 0.5, 0.6138], ["Ag", "1a", 0, 0, 0], ["Ag", "1b", 0.5, 0.5, 0], ["Ag", "1c", 0.5, 0.5, 0.5], ["Bi", "2e", 0, 0, 0.2556], ["Bi", "2f", 0.5, 0.5, 0.2551], ["Bi", "2g", 0, 0.5, 0.4243], ["Bi", "2g", 0, 0.5, 0.9151]], "relaxed_in": "r²SCAN+rVV10", "starting_structure": "a calculated one from the Alexandria database"}, "values": {"filled_shells": {"Ag 4d": {"electrons_per_atom": 9.8, "centre_eV": -4.85, "lower_mark_eV": -5.3, "upper_mark_eV": -4.0}, "Bi 6s": {"electrons_per_atom": 1.9, "centre_eV": -10.61, "lower_mark_eV": -11.6, "upper_mark_eV": -7.2}, "Bi 6p": {"electrons_per_atom": 3.8, "centre_eV": -1.93, "lower_mark_eV": -4.3, "upper_mark_eV": -0.4}}, "states_at_the_fermi_level_per_eV_per_atom": 0.57, "mean_states_per_eV_per_atom_in_ranges_from_the_fermi_level": {"−1.5 to 0 eV": 0.69, "−0.3 to 0 eV": 0.72, "0 to 0.3 eV": 0.57, "0 to 1.5 eV": 0.33}, "shares_at_the_fermi_level_percent": {"Bi 6p": 72, "Sr 4d": 19, "Ag 4d": 3, "Bi 6s": 2, "the rest": 4}, "states_at_the_fermi_level_per_eV_per_atom_of_its_element": {"Sr 4d": 0.41, "Ag 4d": 0.097, "Bi 6s": 0.021, "Bi 6p": 0.77}}, "ground_state": {"method": "r²SCAN+rVV10", "program": "our DFT code", "energy_above_hull_meV_per_atom": 103, "magnetic_order": "none"}, "notes_on_the_results": {"notes": ["Within 1.5 eV of the Fermi level the density of states, per eV and atom and averaged over about 0.1 eV, is highest (0.78) at −1.00 eV. Within 1.5 eV of the Fermi level it is lowest (0.12) at +1.40 eV."]}, "run_times": {"this_property": ["Our DFT code, r²SCAN+rVV10 single point with density of states, 2 runs (15 atoms, 192 k-points, 784-point k-mesh for the density of states): 2.6 to 2.9 min each on 16 vCPUs (Intel Xeon).", "Of these, the runs added for the analysis of the shells (methods run: r²SCAN+rVV10) used 46 vCPU-minutes.", "Of these, the runs added for the analysis of the Fermi level (methods run: r²SCAN+rVV10) used 42 vCPU-minutes.", "A calculation may also rest on runs that weren't added for it."]}}